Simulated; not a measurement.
{"formula": "C12H10CoKN10", "space_group": "C2/c", "property": "effective masses", "method": {"name": "r²SCAN+rVV10 without spin–orbit coupling or phonons, as the bare bands' conductivity masses, averaged over each edge's carriers at 300 K", "program": "The DFT code and BoltzTraP2 26.3.1"}, "notes": ["A carrier's mass is the harmonic mean over directions.", "The distance to the next band is the least at one k-point, among the states within 0.1 eV of the edge.", "A density-of-states mass gives the effective density of states at 300 K, and can lie under the conductivity mass where a band isn't parabolic.", "Coordinates of k are in the reciprocal axes of the conventional cell.", "The remaining notes are on the crystal's structure and ground state.", "The gap in r²SCAN+rVV10 is typically 20 to 30% too narrow, by our tests."], "caution": "Some of these results are doubtful; see the notes after them.", "structure": {"cell": {"a": 13.161, "b": 8.715, "c": 14.898, "beta": 111.92}, "sites": [["K", "4e", 0, 0.2478, 0.25], ["Co", "4c", 0.25, 0.25, 0], ["C", "8f", 0.118, 0.3494, 0.568], ["C", "8f", 0.12, 0.2228, 0.6971], ["C", "8f", 0.1248, 0.1185, 0.6311], ["C", "8f", 0.1598, 0.273, 0.0715], ["C", "8f", 0.1665, 0.0858, 0.9291], ["C", "8f", 0.1676, 0.3961, 0.9087], ["N", "8f", 0.1077, 0.2902, 0.119], ["N", "8f", 0.1208, 0.022, 0.3871], ["N", "8f", 0.1166, 0.3649, 0.6563], ["N", "8f", 0.1208, 0.4913, 0.8541], ["N", "8f", 0.1236, 0.2004, 0.552], ["H", "8f", 0.114, 0.44, 0.5178], ["H", "8f", 0.1112, 0.467, 0.687], ["H", "8f", 0.1178, 0.2082, 0.7678], ["H", "8f", 0.1227, 0.1523, 0.4889], ["H", "8f", 0.1279, -0.0049, 0.633]], "relaxed_in": "r²SCAN+rVV10", "starting_structure": "a measured one from the Crystallography Open Database"}, "values": {"electron_mass_mₑ": 24, "electron_masses_by_direction_mₑ": {"along b": 16, "at 16° from the normal to the ab plane": 28, "at 16° from a": 39}, "electron_density_of_states_mass_mₑ": 13, "effective_density_of_conduction_states_at_300_K_per_cm3": 1.2e+21, "conduction_bottom_at": "zone-boundary point k = (0.5, 0.5, −0.5)", "distance_to_the_next_conduction_band_eV": 0.0, "hole_mass_mₑ": 6.1, "hole_masses_by_direction_mₑ": {"at 9° from the normal to the bc plane": 3.9, "at 9° from c": 7.3, "along b": 10}, "hole_density_of_states_mass_mₑ": 5.2, "effective_density_of_valence_states_at_300_K_per_cm3": 3e+20, "valence_top_at": "zone-boundary point k = (1, 0, 0)", "distance_to_the_next_valence_band_eV": 0.0}, "ground_state": {"method": "r²SCAN+rVV10", "program": "dft", "energy_above_hull_meV_per_atom": 200, "magnetic_order": "none"}, "notes_on_the_results": {"on_the_method": {"known_error": "We have no test on bands as narrow as its electrons' and holes', whose masses depend strongly on the functional, and whose real carriers often hop as small polarons."}}, "run_times": {"this_property": ["r²SCAN+rVV10 single point with band energies, 5 runs (68 atoms, 15 k-points): from 18 s (bands at 23 k-points) to 1.8 min (bands at 320 k-points) on 16 vCPUs (AMD EPYC), summing to 5.3 min.", "BoltzTraP2, band interpolation and Boltzmann transport (68 atoms, 15 bands, 197 irreducible k-points): 3 s on 4 vCPUs (Intel Xeon).", "Together these used 85 vCPU-minutes."]}}